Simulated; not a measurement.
{"film": "amorphous Si₄O₅N₂", "guest": "Pt", "charge": "0", "method": "Plane-wave PAW DFT in our DFT code, at Γ, in fixed periodic cells with one added atom of the guest. Many starts were proposed by a learned potential, and r²SCAN found every structure here, with a cutoff of 330 eV, coarse grids and a held total spin. Energies are single points at those structures, with a free spin and the program's search for lower electronic states, in r²SCAN, r²SCAN+rVV10 and PBEsol at 570 eV, and in HSE06 and DD-PBE0 at 510 eV. (The cutoffs are smooth, and the program's warnings quote their upper ends, 10% higher.) Another method may prefer another site, spin or path than r²SCAN's. DD-PBE0 is PBE0 with 1/ε∞ of exact exchange, here 0.39. A full shell with a wide gap was tested for a magnetic state only in r²SCAN. There is no spin–orbit coupling, and no thermal or zero-point term. A cell's highest filled and lowest empty Kohn–Sham levels are given where they lie at the guest, shifted for its images, which can put them outside the gap.", "cells": "The film is modelled by 6 periodic cells, with no surface, which were chosen from 32 for a low energy, a wide gap and few dangling bonds. First learned NEP potentials quenched them from the melt at a median rate of about 4 K/ps and a chosen density, with springs against gas molecules, and the learned PET-MAD-S 1.6 annealed those. r²SCAN, in an earlier build of our DFT code, then aged each by keeping whichever of over 100 local disturbances lowered it, and r²SCAN+rVV10 relaxed it to zero stress. This record uses 2 of them.", "check_against_measurements": "This film and charge haven't been checked. In the method's main check, which it missed, singly charged ions' barriers in SiO₂ and As₂Se₃ were about a quarter too low. Six looser comparisons were from 56% too low to 31% too high, and four disputed or doubtful measurements were missed by factors of 2 to 9.", "known_errors": "Cells' barriers scatter by a median 21% of their mean. A missed chain leaves a barrier too high, and a missed site too low. Searched twice as hard from another seed, 11 barriers under 2.8 eV moved by a mean of 7% (37% at worst). Higher ones are usually too high: 11 moved by a mean of 12% (39% at worst), mostly downwards. The RPA, at r²SCAN's structures, differed from 113 full shells' barriers by a mean of 4%, and VASP's r²SCAN from 14 barriers by 1%. In cells four times as large, 9 barriers at charge +1 moved by a mean of 1.4%, and 3 other saddles weren't found again. Real films have rarer and deeper traps, and other defects, than a few small cells do.", "film_alone": {"atoms_in_a_cell": {"N": 20, "O": 50, "Si": 40}, "density_g_per_cm3": 2.5, "r²SCAN_permittivity_at_Γ_as_a_median_of_three_cells": {"static": 4.71, "optical": 2.55}, "gap_at_Γ_eV": {"r²SCAN": 4.7, "r²SCAN+rVV10": 4.6, "PBEsol": 4.09, "HSE06": 5.65, "DD-PBE0": 7.7}}, "definitions": "A cell's barrier is the highest top on the lowest chain of hops found that takes the guest from its lowest site to a site at least 10 Å away, and counts from the lowest site. The search, in r²SCAN, pulled the guest from the low sites in many directions, ran elastic bands between some of them, converged the saddles that mattered, and relaxed to both sides of each. The other methods were run only at the first site and r²SCAN's one or two highest tops, so they can miss their own highest. It's that atom's own barrier, with no field and no other defect. The charge is the whole cell's, and the barrier has no correction for its images. The film's strain energy is that of its atoms as they stand, with the guest taken away, over the untouched film. Its lasting change compares the last site with the first, each emptied and relaxed. Two of the film's atoms count as bonded up to 0.33 Å over their covalent radii's sum, unless both are Si, Ge, B or P and they share two or more N, O or C neighbours. A bond is listed as broken or made only if their distance also changes by over 0.5 Å, and a metal's contacts with metals, Si or Ge aren't listed.", "this_charge's_mean_energy_over_the_stablest_at_mid-gap_eV": {"r²SCAN": 0.0, "HSE06": 0.0}, "mean_barrier_eV": {"r²SCAN": 3.8, "r²SCAN+rVV10": 3.81, "PBEsol": 3.84, "HSE06": 3.68, "DD-PBE0": 3.68}, "methods_spread_percent_of_r²SCAN's": 4, "methods_agree_on_the_cells'_order": true, "rates": {"about": "log₁₀ of the rate a second of such a move, from each method's mean barrier, with an assumed prefactor of 10¹³ a second, no field, and the film and the charge unchanged. An error of 0.2 eV is 1.5 powers of ten at 400 °C.", "100 °C": {"r²SCAN": -38.3, "r²SCAN+rVV10": -38.5, "PBEsol": -38.9, "HSE06": -36.7, "DD-PBE0": -36.7, "r²SCAN's_slowest_and_fastest_cells": [-42.4, -34.3]}, "400 °C": {"r²SCAN": -15.5, "r²SCAN+rVV10": -15.5, "PBEsol": -15.7, "HSE06": -14.6, "DD-PBE0": -14.6, "r²SCAN's_slowest_and_fastest_cells": [-17.7, -13.2]}}, "by_cell": {"cell 1": {"search": "6 paths that a learned potential proposed, 353 pulls (34 of them drawing together atoms of the film that had lost a bond) and 14 bands met 105 sites and 32 converged saddles, in 10,897 force calls, of which the last 7,440 gained little or nothing.", "barrier_eV": {"r²SCAN": 3.5, "r²SCAN+rVV10": 3.53, "PBEsol": 3.71, "HSE06": 3.39, "DD-PBE0": 3.3}, "r²SCAN": {"lowest_site": {"film's_bonds_changed": {"broken": {"Si–N": 1}}, "neighbours_Å": "N 2.02, Si 2.20, N 2.23", "guest's_Bader_charge_e": -0.34, "cell's_moment_μB": 0, "highest_filled_level": {"over_the_film's_valence_edge_eV": 1.21, "share_on_the_guest": 0.47}, "lowest_empty_level": {"over_the_film's_valence_edge_eV": 4.84, "share_on_the_guest": 0.41}, "film's_strain_energy_eV": 3.17, "atoms_within_3.6_Å_of_the_guest_xyz": "N -0.65 0.47 1.85; Si -1.62 -1.45 0.34; N 0.32 -0.44 -2.16; O -2.92 -0.54 0.84; N -1.78 -2.23 -1.19; Si -0.55 -2.02 -2.32; Si -2.35 0.40 2.07; Si -0.43 0.96 -3.02; Si 1.83 -1.44 -2.31; N -0.90 2.43 -2.18; O -1.62 -2.67 1.42; O 3.03 -0.94 -1.35; Si -0.53 0.04 3.50"}, "highest_top": {"distance_from_the_lowest_site_Å": 7.3, "film's_bonds_changed_since_then": {"made": {"Si–N": 1}}, "neighbours_Å": "O 2.05, Si 3.06", "guest's_Bader_charge_e": -0.04, "cell's_moment_μB": 0, "highest_filled_level": {"over_the_film's_valence_edge_eV": 2.17, "share_on_the_guest": 0.94}, "lowest_empty_level": {"over_the_film's_valence_edge_eV": 3.6, "share_on_the_guest": 0.62}, "film's_strain_energy_eV": 0.3, "atoms_within_3.6_Å_of_the_guest_xyz": "O -0.87 1.16 -1.45; Si -0.18 0.53 -2.84; O 1.63 -2.46 0.42; Si 0.22 -3.05 -0.19; O -1.01 -2.79 0.86; O 1.39 0.10 -2.80; O -0.06 -2.62 -1.71; Si -2.42 1.83 -1.29; O -2.51 2.33 0.23; O -1.11 -0.74 -3.18"}, "hops": [{"top_eV": 2.76, "neighbours_at_the_top_Å": "N 2.12, Si 2.39, Si 2.75", "next_site_eV": 1.51, "neighbours_there_Å": "N 1.95, Si 2.21, O 2.42", "guest_moves_Å": 4.7, "film's_largest_move_Å": 1.5, "lesser_sites_passed": 2}, {"top_eV": 3.29, "neighbours_at_the_top_Å": "O 2.27, O 2.44, Si 2.75", "next_site_eV": 2.61, "neighbours_there_Å": "O 2.06, O 2.14, Si 2.46", "guest_moves_Å": 2.6, "film's_largest_move_Å": 0.9, "lesser_sites_passed": 1}, {"top_eV": 3.5, "neighbours_at_the_top_Å": "O 2.05, Si 3.06", "next_site_eV": 1.8, "neighbours_there_Å": "N 2.00, Si 2.28", "guest_moves_Å": 3.4, "film's_largest_move_Å": 0.7, "lesser_sites_passed": 1}, {"top_eV": 3.01, "neighbours_at_the_top_Å": "O 2.02, Si 2.38", "next_site_eV": 2.79, "neighbours_there_Å": "O 2.09, O 2.25, Si 2.33", "guest_moves_Å": 2.2, "film's_largest_move_Å": 0.4}, {"top_eV": 3.06, "neighbours_at_the_top_Å": "O 2.09, Si 2.29, O 2.48, O 2.57", "next_site_eV": 1.75, "neighbours_there_Å": "O 2.01, O 2.02, Si 2.27", "guest_moves_Å": 1.8, "film's_largest_move_Å": 0.6}, {"top_eV": 3.39, "neighbours_at_the_top_Å": "O 2.14, N 2.27, Si 2.38", "next_site_eV": 1.74, "neighbours_there_Å": "N 1.97, O 2.07, Si 2.32, Si 2.42", "guest_moves_Å": 1.9, "film's_largest_move_Å": 0.7}], "film's_bonds_changed_at_the_end": {"made": {"Si–N": 1}}, "lasting_change_in_the_film_eV": 0.0}}, "cell 2": {"search": "5 paths that a learned potential proposed, 630 pulls (108 of them drawing together atoms of the film that had lost a bond) and 17 bands met 136 sites and 47 converged saddles, in 18,612 force calls, of which the last 7,513 gained little or nothing.", "barrier_eV": {"r²SCAN": 4.1, "r²SCAN+rVV10": 4.09, "PBEsol": 3.97, "HSE06": 3.98, "DD-PBE0": 4.06}, "r²SCAN": {"lowest_site": {"film's_bonds_changed": {"broken": {"Si–N": 3, "Si–O": 1}, "made": {"Si–N": 1, "Si–O": 2}}, "neighbours_Å": "N 1.99, N 2.13, Si 2.23", "guest's_Bader_charge_e": -0.32, "cell's_moment_μB": 0, "highest_filled_level": {"over_the_film's_valence_edge_eV": 1.2, "share_on_the_guest": 0.46}, "lowest_empty_level": {"over_the_film's_valence_edge_eV": 4.02, "share_on_the_guest": 0.38}, "film's_strain_energy_eV": 3.57, "atoms_within_3.6_Å_of_the_guest_xyz": "N 1.37 -1.44 -0.07; N -1.75 1.18 -0.22; Si 1.40 1.09 1.35; O 0.38 1.42 2.58; Si -2.34 1.10 -1.79; Si 2.21 -1.82 -1.50; O 2.56 0.21 2.10; N 0.30 2.92 -1.63; Si -2.87 1.45 1.03; O 1.32 0.86 -3.01; N 2.16 2.61 0.82; Si 2.14 -2.75 0.73; O -1.14 -1.63 -2.99"}, "highest_top": {"distance_from_the_lowest_site_Å": 7.6, "film's_bonds_changed_since_then": {"broken": {"Si–N": 1, "Si–O": 2}, "made": {"Si–N": 3, "Si–O": 1}}, "neighbours_Å": "O 2.15, O 2.56, Si 2.96", "guest's_Bader_charge_e": -0.04, "cell's_moment_μB": 0, "highest_filled_level": {"over_the_film's_valence_edge_eV": 1.97, "share_on_the_guest": 0.9}, "lowest_empty_level": {"over_the_film's_valence_edge_eV": 3.89, "share_on_the_guest": 0.36}, "film's_strain_energy_eV": 0.36, "atoms_within_3.6_Å_of_the_guest_xyz": "O -0.12 -0.89 -1.95; O 1.51 0.37 2.04; N -1.14 1.70 1.73; Si 0.27 2.71 1.16; Si 2.58 1.16 1.08; O 1.78 2.47 0.57; Si -1.72 -1.04 -2.38; Si 1.13 -1.90 -2.35; O 3.19 0.47 -0.26; O -0.28 -2.87 1.53; O 1.36 -2.78 -1.05; O -0.62 -0.51 3.23; O -2.60 -1.87 -1.31; Si 1.01 -0.58 3.27; N -0.79 3.39 -0.02; O -2.33 0.46 -2.68"}, "hops": [{"top_eV": 2.55, "neighbours_at_the_top_Å": "N 2.10, N 2.18, Si 2.33, Si 2.36, O 2.57, N 2.58", "next_site_eV": 2.01, "neighbours_there_Å": "N 2.05, N 2.10, O 2.17, Si 2.25, Si 2.37", "guest_moves_Å": 1.6, "film's_largest_move_Å": 1.0}, {"top_eV": 2.72, "neighbours_at_the_top_Å": "N 2.07, N 2.19, Si 2.22, O 2.54", "next_site_eV": 0.66, "neighbours_there_Å": "N 2.12, N 2.15, Si 2.20, N 2.50", "guest_moves_Å": 0.6, "film's_largest_move_Å": 1.1, "lesser_sites_passed": 1}, {"top_eV": 2.61, "neighbours_at_the_top_Å": "N 2.10, N 2.14, Si 2.21", "next_site_eV": 0.88, "neighbours_there_Å": "N 2.00, Si 2.24, O 2.27, O 2.38", "guest_moves_Å": 1.7, "film's_largest_move_Å": 1.7, "lesser_sites_passed": 1}, {"top_eV": 4.1, "top_is": "the highest point of a pull or a band, as no saddle converged", "neighbours_at_the_top_Å": "O 2.15, O 2.56, Si 2.96", "next_site_eV": 2.9, "neighbours_there_Å": "N 2.07, O 2.32", "guest_moves_Å": 7.1, "film's_largest_move_Å": 1.1, "lesser_sites_passed": 5}, {"top_eV": 3.67, "neighbours_at_the_top_Å": "O 2.21, Si 2.33, N 2.49, N 2.52", "next_site_eV": 2.42, "neighbours_there_Å": "O 2.08, N 2.10, Si 2.47", "guest_moves_Å": 2.1, "film's_largest_move_Å": 0.4}, {"top_eV": 3.25, "neighbours_at_the_top_Å": "O 1.99, Si 2.30, N 2.43, Si 2.72", "next_site_eV": 2.04, "neighbours_there_Å": "N 1.98, O 2.06, Si 2.21", "guest_moves_Å": 1.8, "film's_largest_move_Å": 0.5}], "film's_bonds_changed_at_the_end": {"broken": {"Si–N": 2, "Si–O": 2}, "made": {"Si–N": 3, "Si–O": 1}}, "lasting_change_in_the_film_eV": -0.2}}}, "doubts": ["Some of these results are doubtful; see the notes after them."], "notes_on_the_results": {"doubts": ["The highest top in cell 2 is the highest point of a pull or a band, as no saddle converged, so it's rough."]}, "run_times": ["further relaxations at one charge, in r²SCAN at the searches' cutoff, in our DFT code, 2 runs (111 atoms): 59 to 75 s each on one H100.", "a stretch of the search for hops, in r²SCAN at the searches' cutoff, in our DFT code, 5 runs (111 atoms): 339 to 872 s each on one H100.", "searches for saddles and their ends with a learned potential, and not DFT, 4 runs (111 atoms): 259 to 315 s each on one shared H100.", "saddles from proposed paths, in r²SCAN at the searches' cutoff, in our DFT code, 2 runs (111 atoms): 79 to 80 s each on one H100.", "bands that could complete a lower chain, in r²SCAN at the searches' cutoff, in our DFT code, 3 runs (111 atoms): 54 to 74 s each on one H100.", "single points in r²SCAN, with the search for lower states, in our DFT code, 7 runs (110 to 111 atoms): 42 to 777 s each on 8 vCPUs (AMD EPYC 9755).", "single points in r²SCAN, then r²SCAN+rVV10, then PBEsol, with the search for lower states, in our DFT code, 5 runs (111 atoms): 155 to 377 s each on 8 vCPUs (AMD EPYC 9755).", "single points in HSE06, then DD-PBE0, with the search for lower states, in our DFT code, 5 runs (111 atoms): 32 to 56 s each on one H100.", "relaxations of the film with the guest taken out, in r²SCAN at the searches' cutoff, in our DFT code, 2 runs (110 atoms): 168 to 193 s each on 4 vCPUs (AMD EPYC 9755)."]}